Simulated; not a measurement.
{"formula": "V3W2Cr", "space_group": "Cmmm", "property": "magnetic moments under pressure", "method": {"name": "r²SCAN, from cells of slightly less and more volume with the shape and atoms relaxed, at 0 K", "program": "dft", "known_error": "In our tests of r²SCAN on three strongly magnetic metals, the net moment's fall with pressure was within 12% of the measured one in two of them, but three times too small in YFe₂, and in 29 crystals whose d ln m/d ln V was 1 or more, another meta-GGA found no magnetic order in half, and typically differed by a factor of two in the rest."}, "notes": ["The values leave out spin–orbit coupling.", "The remaining notes are on the crystal's structure and ground state.", "r²SCAN puts the magnetic metals Cr, Fe and Co too low in energy beside many of their compounds, so one that has been made can seem unstable, most of all where that element is among its competing phases.", "r²SCAN can give a metal moments that are too large, or that the real one lacks, and can choose the wrong order."], "values": {"log_moment_slope_with_log_volume": 5.93, "hydrostatic_bulk_modulus_GPa": 199}, "structure": {"cell": {"a": 4.286, "b": 12.898, "c": 3.03}, "sites": [["V", "2a", 0, 0, 0], ["V", "4i", 0, 0.3355, 0], ["W", "4j", 0, 0.1654, 0.5], ["Cr", "2c", 0.5, 0, 0.5]], "relaxed_in": "r²SCAN", "starting_structure": "a calculated one from the Alexandria database"}, "ground_state": {"method": "r²SCAN", "program": "dft", "energy_above_hull_meV_per_atom": 41, "magnetic_order": "antiferromagnetic"}, "notes_on_the_results": {"notes": ["With 2% less and more volume (steps of 0.02 in ln V), and the shape and atoms relaxed, in the same magnetic order, the pressure changes by +4.15 and −3.81 GPa, which is a bulk modulus of 199 GPa. Each 1% of volume changes a by 0.28%, b by 0.43% and c by 0.29%.", "The integral of the spin density's size, which is 0.68 μB per atom, changes by −12.23% when squeezed and by +11.48% when stretched, so d ln m/d ln V is 5.93."]}, "run_times": {"this_property": ["r²SCAN relaxation in a fixed cell, 8 runs (12 atoms, 540 k-points, spin-polarised): from 12 s (2 steps) to 51 s (3 steps) on 16 vCPUs, summing to 3.2 min."]}}